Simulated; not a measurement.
{"formula": "SrCo3(PO4)3", "space_group": "Imma", "property": "electric field gradients and quadrupole couplings", "method": {"name": "r²SCAN+U (U = 2.3 eV on Co)", "program": "dft", "known_error": "In our tests on 74 crystals, none a known magnet or with a U, 83 quadrupole couplings lay typically 10% from the measured ones, but small ones can be far off, and in four salts with nearly degenerate d orbitals Fe's Mössbauer splittings were mostly 1.6 to 3 times too large."}, "notes": ["The gradients are for atoms at rest. Vzz is the tensor's principal value of largest size. A coupling is the size of eQVzz/h, for the isotope's tabulated quadrupole moment Q (Stone, IAEA, INDC(NDS)-0833, 2021). A site's number counts its element's sites in the structure's order.", "The gradients are those of the magnetic state, whose order, uneven filling of the orbitals or slight distortion can give a site a gradient or an asymmetry that the structure's symmetry forbids. Where it makes a site's atoms differ, the largest is given. An NQR line leaves out the hyperfine field of that order, which would split it.", "The remaining notes are on the crystal's structure and ground state.", "In our tests on oxides, the gap in r²SCAN with a U missed measured ones by 0.5 eV on average, and was about as often too wide as too narrow.", "r²SCAN+U can choose the wrong magnetic order, or give one to a crystal that really has none."], "caution": "Some of these results are doubtful; see the notes after them.", "values": {"sites": {"Sr": {"Vzz_1e21_V_per_m2": 5.27, "asymmetry": 0.8, "isotope": "87Sr", "quadrupole_coupling_size_MHz": 38.9, "highest_NQR_line_MHz": 6.13}, "Co1": {"Vzz_1e21_V_per_m2": -14.2, "asymmetry": 0.79, "Vzz_axis": "at 50° to its shortest bond (to O)", "isotope": "59Co", "quadrupole_coupling_size_MHz": 144, "highest_NQR_line_MHz": 28.8}, "Co2": {"Vzz_1e21_V_per_m2": -9.33, "asymmetry": 0.86, "Vzz_axis": "along b", "isotope": "59Co", "quadrupole_coupling_size_MHz": 94.7, "highest_NQR_line_MHz": 18.7}, "P1": {"Vzz_1e21_V_per_m2": -1.06, "asymmetry": 0.65}, "P2": {"Vzz_1e21_V_per_m2": -3.29, "asymmetry": 0.85}, "O1": {"Vzz_1e21_V_per_m2": 8.82, "asymmetry": 0.45, "isotope": "17O", "quadrupole_coupling_size_MHz": 5.46, "highest_NQR_line_MHz": 1.58}, "O2": {"Vzz_1e21_V_per_m2": 7.89, "asymmetry": 0.5, "isotope": "17O", "quadrupole_coupling_size_MHz": 4.89, "highest_NQR_line_MHz": 1.4}, "O3": {"Vzz_1e21_V_per_m2": 8.47, "asymmetry": 0.91, "isotope": "17O", "quadrupole_coupling_size_MHz": 5.24, "highest_NQR_line_MHz": 1.41}, "O4": {"Vzz_1e21_V_per_m2": 9.03, "asymmetry": 0.51, "isotope": "17O", "quadrupole_coupling_size_MHz": 5.59, "highest_NQR_line_MHz": 1.6}}}, "structure": {"cell": {"a": 10.361, "b": 13.278, "c": 6.549}, "sites": [["Sr", "4e", 0, 0.25, 0.4054], ["Co", "4a", 0, 0, 0], ["Co", "8g", 0.25, 0.6328, 0.25], ["P", "4e", 0, 0.25, 0.914], ["P", "8g", 0.25, 0.072, 0.25], ["O", "8h", 0, 0.1564, 0.0501], ["O", "8i", 0.1177, 0.25, 0.7676], ["O", "16j", 0.1385, 0.0052, 0.798], ["O", "16j", 0.209, 0.1354, 0.4322]], "relaxed_in": "r²SCAN+U (U = 2.3 eV on Co)", "starting_structure": "a guess, made by putting other elements into another crystal's structure, and relaxing or resizing it with learned potentials"}, "ground_state": {"method": "r²SCAN+U", "program": "dft", "energy_above_hull_meV_per_atom": 0, "magnetic_order": "antiferromagnetic", "kind_of_order_is_decided_in_this_method": false}, "notes_on_the_results": {"notes": ["By Löwdin's projections, Co1's d orbitals hold 6.84 electrons, and dxy + dx²−y² − (dxz + dyz)/2 − dz² is −0.46, with z along the axis of Vzz; Co2's d orbitals hold 7.21 electrons, and dxy + dx²−y² − (dxz + dyz)/2 − dz² is −0.27, with z along the axis of Vzz. These counts move charge from anions to cations, so they compare only between sites with like neighbours, and to about 0.03 electron. A positive imbalance makes Vzz more positive, but uneven p orbitals, which aren't counted, often outweigh it.", "Where the asymmetry is near 1, Vzz's sign and axis say little.", "The remaining notes are on the crystal's structure and ground state.", "The electrons with a U may settle in several states, and this is the lowest that a search found in this cell."]}, "run_times": {"this_property": ["r²SCAN+U single point with electric field gradients (76 atoms, 48 k-points, spin-polarised): 2.6 min on 16 vCPUs (AMD EPYC).", "r²SCAN+U single point (76 atoms, 48 k-points, spin-polarised): 3.3 min on 16 vCPUs (AMD EPYC).", "Together these used 95 vCPU-minutes."]}}